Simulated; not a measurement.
{"material": "amorphous SiO₂/largely crystalline HfO₂ with an oxide layer of 75% Ba and 25% Sr", "family": "dipole layers between amorphous silica and largely crystalline hafnia", "design": {"dopant": "Sr", "codopant": "Ba", "share": 75}, "added_cations_1e14_per_cm2": {"Ba": 5.44, "Sr": 1.81}, "method": "Learned potentials made this structure. NEP89 quenched the two films, and PET-MAD relaxed them, and then, with every mass set to 25 u, melted the middle of the stack at 5000 K, held it at 3200 K for 4.5 ps, cooled it to 1400 K in 9 ps and then to 100 K, and relaxed it. r²SCAN at 500 eV (PAW, Γ point, dipole correction) then relaxed it for up to 12 steps, towards 0.12 eV/Å. Atoms tagged 0 stayed where the potentials put them, and those tagged 2 moved as one body. The undoped stacks' and crystalline oxides' values were calculated beforehand in the DFT code, with the same PAW files. A threshold shift is the vacuum step of a blank, which is the same stack with a layer of HfO₂, less this stack's.", "check_against_measurements": "This method missed its check: for six elements, differences between mean shifts were 0.32 V off, where 0.25 was allowed and predicting no change gives 0.44. That supports a large change's direction, and not its size. The other quantities are unchecked. No measured shift was compared for Ba. Measured with Sr alone, in other stacks: the most negative of five caps of unknown dose (Kirsch et al., Applied Physics Letters, 2008), whose shifts were 0.25 to 0.6 V in size (Sivasubramani et al., VLSI Symposium 2007).", "limits": "There is no silicon channel, gate metal or fixed charge, and the layer was put at the interface by hand. The potentials have no explicit long-range electrostatics. PET-MAD's energies favour large dipoles more than r²SCAN's do, so it probably exaggerates differences between layers. The slab's free faces can set its gap. The melt's height is fixed by an assumed volume for each oxide, which the added thickness mostly repeats.", "note": "This is one small glass. Its step scatters from glass to glass by 0.6 to 1.2 V, depending on the layer, so only the mean of many is a prediction. A state's shares are as the DFT code divides it among the atoms, and another division would give other shares.", "zero_of_the_shifts": "The blank only adds HfO₂ to HfO₂, which should shift nothing, yet its vacuum step lies 0.26 ± 0.05 V from that of the stack with no layer, for an unknown cause. So the zero of these shifts is unsure by about that much, and those from the blank were mostly more negative than the measured ones.", "threshold_shift_of_all_cells_V": {"mean": -1.369, "standard_error": 0.078, "cells": 128, "mean_from_the_stack_with_no_layer": -1.104}, "r2SCAN": {"vacuum_step_hafnia_less_silica_eV": -1.354, "slab_gap_eV": 3.124, "highest_filled_state_shares": {"Si": 0.04, "O": 0.94, "Hf": 0.0, "Ba": 0.02, "Sr": 0.0}, "lowest_empty_state_shares": {"Si": 0.01, "O": 0.48, "Hf": 0.22, "Ba": 0.27, "Sr": 0.01}, "threshold_shift_V": -0.042, "largest_force_left_eV_per_angstrom": 0.081, "dopants": {"Ba": {"effective_coordination_number": 5.71, "oxygen_bond_angstrom": 2.736, "share_of_its_oxygens_on_Si": 0.42, "share_of_its_oxygens_on_Hf": 0.61}, "Sr": {"effective_coordination_number": 7.21, "oxygen_bond_angstrom": 2.63, "share_of_its_oxygens_on_Si": 0.31, "share_of_its_oxygens_on_Hf": 0.69}}, "Si_O_Si_bridges": 43, "oxygens_on_one_Si": 10, "O_O_bonds": 0}, "structure_from_the_learned_potentials": {"cell_angstrom": [10.5, 10.5, 29.0], "elements": "Si O O Si O O O O O O O O O O Si O O O O Si O Si O Si O O O Si O O Si O Si Si O O O O O Si O O Si Si Si Si Si O O O O O O Si Si O O O Si Si Si Si O O O O O O Si Si O O O O Hf O O Hf Hf O O Hf O O O O O Hf Hf O O Hf Hf O O Hf O O O O O Hf O O O Hf Hf Hf O O Hf O O O Hf O O O O O O O O Hf O Hf Hf Hf Hf O O O O O O O O Hf Hf Hf Hf O O O Ba O Sr O O Ba O O O Sr O Ba Ba Ba O Ba", "tags": "1001111100110100100000001010110110011001000101000001100100111100111110012212212222211111122211212111212122211212122211221122112121112212122211111111111111111111", "positions_angstrom": [[5.957, 4.595, 9.509], [6.033, 1.217, 6.118], [3.886, 8.082, 8.434], [3.566, 5.149, 11.615], [1.903, 1.947, 12.206], [10.144, 6.395, 11.985], [0.459, 1.439, 10.101], [6.588, 3.008, 9.237], [4.447, 2.524, 7.844], [1.002, 2.716, 5.081], [3.545, 4.333, 13.01], [8.329, 1.065, 10.292], [8.086, 0.843, 7.804], [1.465, 7.966, 9.617], [3.244, 1.565, 8.374], [6.092, 9.52, 7.65], [2.025, 5.227, 11.087], [9.304, 9.105, 7.853], [6.905, 5.936, 5.846], [1.547, 9.244, 5.685], [5.449, 5.414, 8.097], [9.769, 4.477, 8.314], [0.288, 3.91, 7.214], [2.596, 6.413, 5.808], [5.917, 0.788, 12.25], [10.462, 9.365, 5.406], [7.092, 8.895, 11.968], [6.982, 0.121, 6.82], [0.737, 1.12, 18.151], [4.6, 4.562, 10.494], [2.14, 1.703, 5.696], [6.427, 0.793, 14.857], [3.436, 7.955, 12.883], [4.805, 9.402, 8.621], [7.857, 9.764, 5.752], [9.067, 3.116, 8.8], [2.31, 10.235, 10.706], [8.753, 5.523, 7.624], [1.642, 5.239, 5.21], [0.468, 2.458, 12.796], [5.622, 3.816, 5.945], [9.032, 7.354, 5.789], [8.516, 5.862, 6.06], [5.794, 1.715, 13.634], [4.952, 2.414, 6.294], [1.949, 1.304, 10.742], [9.152, 8.893, 6.217], [4.192, 6.049, 5.788], [2.104, 0.169, 5.144], [2.278, 7.878, 5.103], [9.487, 4.816, 5.198], [2.984, 2.097, 9.853], [10.264, 9.59, 11.037], [5.515, 5.344, 6.461], [2.284, 7.912, 8.185], [5.333, 9.589, 10.144], [2.138, 6.531, 7.363], [2.01, 1.713, 7.332], [9.765, 0.692, 10.89], [1.324, 8.958, 10.888], [0.398, 5.218, 11.222], [7.908, 2.036, 8.977], [3.814, 0.082, 8.212], [1.738, 9.137, 7.288], [10.375, 5.164, 9.654], [1.567, 4.915, 15.212], [7.067, 5.453, 10.275], [2.71, 1.864, 16.301], [5.754, 9.731, 11.728], [0.465, 4.179, 5.623], [3.65, 2.209, 5.346], [4.472, 9.188, 12.637], [7.236, 9.977, 23.852], [1.988, 2.966, 23.87], [6.489, 8.024, 19.026], [1.988, 9.97, 23.858], [4.431, 6.463, 23.919], [9.761, 2.526, 18.714], [5.86, 2.966, 22.378], [9.675, 2.97, 23.916], [7.235, 2.973, 23.846], [0.615, 9.971, 22.386], [9.677, 6.473, 23.91], [0.614, 2.853, 20.27], [7.68, 8.587, 17.508], [5.886, 1.621, 17.818], [4.128, 3.989, 16.172], [4.083, 2.492, 17.824], [6.83, 4.791, 19.711], [1.987, 6.473, 23.868], [4.431, 2.961, 23.914], [0.617, 2.972, 22.395], [1.759, 4.796, 19.646], [3.486, 0.636, 18.656], [10.0, 4.721, 22.1], [1.969, 1.189, 19.783], [2.024, 8.218, 21.906], [0.438, 4.294, 18.23], [4.221, 1.852, 14.082], [3.023, 3.105, 19.365], [7.272, 8.22, 21.901], [8.082, 6.861, 16.349], [9.998, 8.222, 22.094], [0.86, 6.469, 20.261], [2.027, 4.723, 21.913], [8.53, 8.221, 23.483], [3.28, 1.213, 23.491], [6.782, 1.197, 19.607], [0.387, 10.056, 15.399], [7.274, 4.728, 21.897], [4.599, 5.784, 17.146], [4.43, 9.963, 23.916], [7.755, 6.365, 18.718], [9.677, 9.971, 23.909], [8.527, 1.221, 23.48], [7.27, 1.222, 21.894], [2.95, 5.839, 18.427], [5.747, 6.509, 20.272], [9.999, 1.224, 22.096], [4.744, 1.214, 22.095], [6.08, 9.838, 20.049], [6.605, 3.105, 13.638], [4.749, 4.717, 22.104], [3.279, 8.213, 23.492], [4.935, 7.772, 17.856], [0.764, 1.275, 16.136], [8.527, 4.721, 23.483], [10.488, 4.794, 16.356], [5.861, 9.967, 22.384], [9.747, 2.595, 16.603], [0.869, 2.501, 14.363], [8.649, 0.909, 19.182], [2.023, 1.226, 21.906], [4.747, 8.215, 22.101], [3.172, 7.857, 14.455], [7.237, 6.472, 23.862], [1.061, 9.973, 20.272], [0.618, 6.472, 22.392], [5.866, 6.467, 22.389], [3.282, 4.714, 23.496], [2.969, 3.388, 14.632], [8.673, 4.955, 15.573], [8.527, 7.629, 14.639], [10.183, 6.732, 16.798], [7.537, 5.522, 12.893], [1.888, 8.283, 12.259], [7.123, 3.179, 16.131], [6.018, 2.927, 20.322], [9.859, 1.279, 12.45], [4.419, 9.952, 15.7], [4.019, 6.682, 12.043], [6.207, 6.119, 16.016], [8.1, 3.576, 18.747], [0.631, 7.581, 14.495], [10.494, 3.824, 12.088], [8.398, 9.997, 13.981], [8.395, 7.746, 9.68], [3.098, 8.2, 19.717], [5.438, 4.422, 18.262], [9.929, 8.372, 19.052]]}, "structure_after_r2SCAN": {"cell_angstrom": [10.5, 10.5, 29.0], "elements": "Si O O Si O O O O O O O O O O Si O O O O Si O Si O Si O O O Si O O Si O Si Si O O O O O Si O O Si Si Si Si Si O O O O O O Si Si O O O Si Si Si Si O O O O O O Si Si O O O O Hf O O Hf Hf O O Hf O O O O O Hf Hf O O Hf Hf O O Hf O O O O O Hf O O O Hf Hf Hf O O Hf O O O Hf O O O O O O O O Hf O Hf Hf Hf Hf O O O O O O O O Hf Hf Hf Hf O O O Ba O Sr O O Ba O O O Sr O Ba Ba Ba O Ba", "tags": "1001111100110100100000001010110110011001000101000001100100111100111110012212212222211111122211212111212122211212122211221122112121112212122211111111111111111111", "positions_angstrom": [[5.976, 4.533, 9.443], [6.033, 1.217, 6.118], [3.886, 8.082, 8.434], [3.582, 4.993, 11.502], [1.784, 2.005, 12.217], [10.281, 6.393, 11.956], [0.445, 1.377, 10.108], [6.592, 2.957, 9.166], [4.447, 2.524, 7.844], [1.002, 2.716, 5.081], [3.682, 4.156, 12.866], [8.319, 1.018, 10.251], [8.086, 0.843, 7.804], [1.475, 7.96, 9.614], [3.244, 1.565, 8.374], [6.092, 9.52, 7.65], [2.019, 5.002, 11.034], [9.304, 9.105, 7.853], [6.905, 5.936, 5.846], [1.547, 9.244, 5.685], [5.449, 5.414, 8.097], [9.769, 4.477, 8.314], [0.288, 3.91, 7.214], [2.596, 6.413, 5.808], [6.018, 0.531, 12.067], [10.462, 9.365, 5.406], [7.111, 8.602, 11.858], [6.982, 0.121, 6.82], [0.597, 0.534, 17.751], [4.611, 4.439, 10.379], [2.14, 1.703, 5.696], [6.334, 0.516, 14.672], [3.461, 7.754, 12.816], [4.805, 9.402, 8.621], [7.857, 9.764, 5.752], [9.084, 3.115, 8.829], [2.303, 10.225, 10.807], [8.753, 5.523, 7.624], [1.642, 5.239, 5.21], [0.265, 2.433, 12.72], [5.622, 3.816, 5.945], [9.032, 7.354, 5.789], [8.516, 5.862, 6.06], [5.747, 1.423, 13.423], [4.952, 2.414, 6.294], [1.928, 1.286, 10.768], [9.152, 8.893, 6.217], [4.192, 6.049, 5.788], [2.104, 0.169, 5.144], [2.278, 7.878, 5.103], [9.487, 4.816, 5.198], [2.964, 2.066, 9.867], [10.269, 9.521, 11.033], [5.515, 5.344, 6.461], [2.284, 7.912, 8.185], [5.315, 9.433, 10.127], [2.138, 6.531, 7.363], [2.01, 1.713, 7.332], [9.736, 0.602, 10.846], [1.341, 8.916, 10.91], [0.404, 5.164, 11.178], [7.928, 2.017, 8.961], [3.814, 0.082, 8.212], [1.738, 9.137, 7.288], [10.373, 5.199, 9.622], [1.627, 4.694, 14.88], [7.092, 5.366, 10.212], [2.598, 1.435, 15.926], [5.791, 9.473, 11.67], [0.465, 4.179, 5.623], [3.65, 2.209, 5.346], [4.548, 8.958, 12.644], [7.057, 9.354, 23.427], [1.809, 2.343, 23.445], [6.347, 7.444, 18.684], [1.809, 9.348, 23.433], [4.252, 5.84, 23.494], [9.587, 1.934, 18.286], [5.681, 2.344, 21.953], [9.496, 2.347, 23.491], [7.056, 2.351, 23.421], [0.436, 9.349, 21.961], [9.498, 5.85, 23.485], [0.446, 2.259, 19.847], [7.546, 8.057, 17.198], [5.727, 1.057, 17.45], [4.053, 3.484, 15.815], [3.975, 2.021, 17.46], [6.684, 4.211, 19.319], [1.809, 5.85, 23.443], [4.252, 2.338, 23.489], [0.438, 2.35, 21.97], [1.616, 4.181, 19.224], [3.344, 0.068, 18.22], [9.822, 4.098, 21.675], [1.828, 0.604, 19.36], [1.845, 7.596, 21.481], [0.426, 3.603, 17.714], [4.139, 1.522, 13.687], [2.896, 2.512, 19.026], [7.093, 7.598, 21.476], [8.04, 6.319, 16.077], [9.82, 7.6, 21.669], [0.669, 5.824, 19.837], [1.848, 4.101, 21.488], [8.351, 7.599, 23.058], [3.101, 0.591, 23.066], [6.604, 0.585, 19.224], [0.344, 9.644, 14.965], [7.095, 4.106, 21.472], [4.473, 5.274, 16.733], [4.252, 9.341, 23.491], [7.652, 5.828, 18.405], [9.498, 9.349, 23.484], [8.348, 0.598, 23.055], [7.092, 0.599, 21.469], [2.855, 5.239, 18.069], [5.562, 5.903, 19.856], [9.82, 0.602, 21.671], [4.565, 0.592, 21.67], [5.885, 9.238, 19.668], [6.522, 2.824, 13.439], [4.57, 4.095, 21.678], [3.101, 7.59, 23.067], [4.811, 7.235, 17.47], [0.668, 0.821, 15.786], [8.348, 4.098, 23.058], [10.492, 4.276, 15.893], [5.682, 9.344, 21.959], [9.495, 1.925, 16.23], [0.616, 2.45, 14.3], [8.464, 0.346, 18.795], [1.845, 0.603, 21.481], [4.569, 7.592, 21.676], [3.208, 7.503, 14.369], [7.058, 5.85, 23.437], [0.924, 9.375, 19.848], [0.439, 5.849, 21.966], [5.687, 5.845, 21.964], [3.104, 4.092, 23.071], [2.903, 3.012, 14.26], [8.666, 4.471, 15.159], [8.405, 7.231, 14.437], [10.118, 6.168, 16.504], [7.268, 5.244, 12.807], [1.942, 8.186, 12.226], [7.052, 2.761, 15.857], [5.872, 2.334, 19.896], [9.748, 1.196, 12.401], [4.458, 9.53, 15.643], [4.005, 6.535, 11.883], [6.182, 5.524, 15.711], [8.018, 3.103, 18.342], [0.616, 7.173, 14.257], [10.334, 3.791, 11.987], [8.345, 9.651, 13.904], [8.455, 7.629, 9.673], [2.943, 7.608, 19.295], [5.302, 3.88, 17.87], [9.77, 7.765, 18.758]]}, "run_times": ["melt and quench of 2 cells with the learned potential PET-MAD, 64 runs (160 atoms): 3,698 to 8,943 s each on 4 vCPUs (AMD EPYC, Intel Xeon).", "r²SCAN relaxation, 128 runs (160 atoms): 133 to 767 s each on 16 vCPUs (AMD EPYC, Intel Xeon).", "HSE06 single point, 4 runs (160 atoms): 456 to 1,087 s each on 16 vCPUs (AMD EPYC, Intel Xeon)."]}